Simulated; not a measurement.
{"formula": "Sr2Au15Sn2", "space_group": "R-3m", "property": "Mössbauer parameters", "of": {"nucleus": "119Sn"}, "method": {"name": "r²SCAN", "program": "dft", "known_error": "In our tests its isomer shifts missed 27 measured ones by 0.12 mm/s on average, and its splittings were typically a quarter off, and too large for tin(II)."}, "notes": ["The parameters are for atoms at rest. Velocities are for the γ ray of 23.87 keV. The splitting has the sign of eQVzz, for the excited level's tabulated quadrupole moment Q of −132 mb (Stone, IAEA, INDC(NDS)-0833, 2021).", "The isomer shift is against CaSnO₃ or SnO₂, from the density at the nucleus by a straight line that is fitted to the measured shifts of 27 sites. How well it ranks similar crystals hasn't been tested.", "Spin–orbit coupling is left out, which can move the gradients at and beside Au and Sn. In our tests it moved some heavy elements' by next to nothing, and Bi's in Bi₂Se₃ by over half."], "structure": {"cell": {"a": 9.869, "c": 13.916}, "sites": [["Sr", "6c", 0, 0, 0.3499], ["Au", "9d", 0.5, 0, 0.5], ["Au", "18f", 0.3299, 0, 0], ["Au", "18h", 0.1637, 0.8363, 0.4976], ["Sn", "6c", 0, 0, 0.1011]], "relaxed_in": "r²SCAN", "starting_structure": "a calculated one from the Alexandria database"}, "values": {"sites": {"Sn": {"isomer_shift_mm_per_s": 2.43, "quadrupole_splitting_mm_per_s": 1.52, "Vzz_1e21_V_per_m2": -18.4, "asymmetry": 0, "Vzz_axis": "along c (towards a neighbouring Sn)"}}}, "ground_state": {"method": "r²SCAN", "program": "dft", "energy_above_hull_meV_per_atom": 25, "magnetic_order": "none"}, "notes_on_the_results": {"notes": ["By Löwdin's projections, Sn's valence shell holds 1.62 s and 2.82 p electrons, of which the p orbital along the axis of Vzz holds 0.97 electrons, and the two across it 0.92 each on average. These counts move charge from anions to cations, so they compare only between sites with like neighbours, and to about 0.03 electron. In our tests an imbalance of under 0.2 electron followed the gradient poorly. In a few test crystals an s electron was worth about +3.6 mm/s of shift, and a p electron −0.4."]}, "run_times": {"this_property": ["r²SCAN single point with electric field gradients, 2 runs (19 atoms): 13 s (256 k-points) and 23 s (9×9×9 k-mesh) on 16 vCPUs (AMD EPYC).", "r²SCAN single point (19 atoms, 256 k-points): 23 s on 16 vCPUs (AMD EPYC).", "Together these used 16 vCPU-minutes."]}}